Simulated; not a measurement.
{"formula": "La2O2Te", "space_group": "I4/mmm", "property": "band gap under pressure", "method": {"name": "r²SCAN, from cells of slightly less and more volume with the shape and atoms relaxed, at 0 K", "program": "dft", "known_error": "In our tests of r²SCAN on nine mostly stiff crystals without moments, the gap's dE/d ln V was on average 1.0 eV from the measured one and its dE/dP 7 meV per GPa, though a soft crystal's error per GPa can be many times that."}, "notes": ["The slopes leave out spin–orbit coupling, which can change them.", "The remaining notes are on the crystal's structure and ground state.", "The gap in r²SCAN is typically 20 to 30% too narrow, by our tests.", "With spin–orbit coupling a gap in r²SCAN is usually too narrow, so it needn't be nearer the real one than the gap without."], "caution": "Some of these results are doubtful; see the notes after them.", "values": {"gap_slope_with_pressure_meV_per_GPa": 21.6, "gap_slope_with_log_volume_eV": -1.54, "least_direct_gap_slope_with_log_volume_eV": -0.51, "hydrostatic_bulk_modulus_GPa": 71.1}, "structure": {"cell": {"a": 4.131, "c": 13.159}, "sites": [["La", "4e", 0, 0, 0.3409], ["O", "4d", 0, 0.5, 0.25], ["Te", "2a", 0, 0, 0]], "relaxed_in": "r²SCAN", "starting_structure": "a measured one from the Crystallography Open Database"}, "ground_state": {"method": "r²SCAN", "program": "dft", "energy_above_hull_meV_per_atom": 0, "band_gap_eV": 2.46, "band_gap_with_spin_orbit_eV": 2.27, "magnetic_order": "none"}, "notes_on_the_results": {"notes": ["With 2% less and more volume (steps of 0.02 in ln V), and the shape and atoms relaxed, the pressure changes by +1.48 and −1.36 GPa, which is a bulk modulus of 71.1 GPa. Each 1% of volume changes a by 0.27% and c by 0.46%.", "The r²SCAN gap changes by +27 meV when squeezed and by −35 meV when stretched, so dE/d ln V is −1.54 eV and dE/dP is 21.6 meV per GPa.", "The least direct gap changes by +7 meV when squeezed and by −13 meV when stretched, so its dE/d ln V is −0.51 eV and its dE/dP is 7.2 meV per GPa. The two sides differ, so that slope is rough.", "A slope of under 1 eV in the volume is within the method's error, so even its sign is unsure."]}, "run_times": {"this_property": ["r²SCAN relaxation in a fixed cell, 5 runs (5 atoms, 400 k-points): from 12 s (1 step) to 24 s (3 steps) on 4 vCPUs (Intel Xeon), summing to 91 s.", "r²SCAN single point with band energies, 3 runs (5 atoms): from 4 s (100 k-points, bands at 41 k-points) to 5 s (72 k-points, bands at 42 k-points) on 4 vCPUs (Intel Xeon), summing to 13 s.", "Together these used 6.9 vCPU-minutes."]}}